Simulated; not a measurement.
{"material": "amorphous Al₄₆Nb₂₄Hf₂₂Ta₈ oxide", "family": "optical oxide films and glasses", "design": {"base": "Al", "second": "Ta", "second_percent": 8, "third": "Hf", "third_percent": 22, "fourth": "Nb", "fourth_percent": 24}, "nominal_atomic_percent": {"Al": 15.7, "Hf": 7.51, "Nb": 8.19, "O": 65.87, "Ta": 2.73}, "method": "One cell of this glass, which learned potentials quenched from the melt and DFT then relaxed. One cell's values scatter about the glass's. Springs kept the hot anions from pairing. So fast a quench leaves more disorder than a real glass has, and the composition may really crystallise or unmix. VASP then calculated the cells in r²SCAN+rVV10 at one k-point, without spin. A cell counts as relaxed if no force is over 0.15 eV/Å. A learned potential proposes how the ions follow a strain or a field, and directions in which it slides are pinned. That can leave one cell's modulus a fifth too high. The moduli are Voigt's averages, an upper bound. Neighbours are counted within 1.32 times the cation's usual distance to its three nearest anions, and their means are over the cations. The mean bond length averages each kind of bond's median. The formation energy is from the elements' crystals and molecules, whose runs had their own cutoff and k-meshes, with no correction. The electrons' responses are plain r²SCAN's. The spectrum is of independent electrons on a finer mesh, with the empty bands raised by HSE06's shift. Tauc's line is fitted where α is 30,000 to 200,000 per cm, and no gap is given where it ends well below the cells' lowest transitions. The index is at 633 nm, from ε∞ in a finite field, with that spectrum's dispersion.", "check_against_measurements": {"summary": "Against measurements on dense films and bulk glasses of oxides and oxynitrides, this method's mean error, and its root-mean-square error in a change, were: density 1% low and 5% (45 cases); Young's modulus 18% low and 21% (29 cases); index 1% high and 3% (34 cases); dielectric constant κ 3% low and 37% (76 cases); Tauc gap 13% low and 23% (31 cases, and 1 with no value). Over amorphous materials of all sorts, they were 1% high and 2% for 50 bond lengths, and 1% high and 13% for 53 coordination numbers. No formation energy or thermal conductivity was compared.", "properties": {"density": {"bar": "met", "least_change_taken_as_resolved": "12%"}, "Young's modulus": {"bar": "missed, with an error in a change of 21% (23% among films), against a bar of 11% and 64% for predicting no change", "least_change_taken_as_resolved": "26%"}, "refractive index": {"bar": "missed, with an error in a change of 4.1% among films, against a bar of 3.5% and 19% for predicting no change", "least_change_taken_as_resolved": "7%"}, "dielectric constant κ": {"bar": "missed, with an error in a change of 37% (45% among films), against a bar of 15% and 90% for predicting no change", "least_change_taken_as_resolved": "57%"}, "Tauc gap": {"bar": "missed, with an error in a change of 23%, against a bar of 9% and 39% for predicting no change", "least_change_taken_as_resolved": "26%"}, "mean bond length": {"bar": "missed, with an error in a change of 2.7% among films, against a bar of 2% and 22% for predicting no change", "least_change_taken_as_resolved": "4%"}, "mean coordination number": {"bar": "missed, with an error in a change of 13% (15% among films), against a bar of 10% and 69% for predicting no change", "least_change_taken_as_resolved": "17%"}}}, "atoms_in_the_cell": {"Al": 16, "Hf": 8, "Nb": 8, "O": 65, "Ta": 2}, "density_g_per_cm3": 5.682, "youngs_modulus_gpa": 138.643, "mean_coordination": 5.412, "mean_bond_length_angstrom": 1.954, "formation_energy_ev_per_atom": -3.217, "static_dielectric_constant": 15.539, "refractive_index": 1.994, "tauc_gap_ev": 4.248, "bulk_modulus_gpa": 110.565, "shear_modulus_gpa": 53.696, "electronic_dielectric_constant": 3.84, "hse06_gap_between_levels_at_gamma_ev": 4.259, "failures": [], "structure_from_the_learned_potential": {"cubic_cell_side_angstrom": 10.543, "positions_angstrom": {"Al": [[0.624, 3.233, 9.507], [0.946, 9.725, 1.521], [7.231, 6.465, 2.093], [7.298, 1.341, 7.616], [0.519, 9.065, 5.361], [5.45, 2.738, 9.702], [5.164, 8.533, 3.945], [6.415, 9.281, 6.258], [4.812, 10.327, 8.824], [0.482, 6.119, 8.617], [10.443, 4.704, 6.222], [5.659, 0.99, 3.922], [8.972, 0.531, 3.122], [10.352, 1.404, 7.253], [9.352, 8.38, 3.385], [2.009, 0.419, 9.45]], "Hf": [[3.273, 9.88, 6.131], [1.145, 1.092, 4.26], [1.666, 6.974, 2.439], [7.998, 6.802, 5.451], [6.887, 10.01, 1.221], [7.983, 4.611, 8.443], [7.152, 2.917, 1.382], [4.51, 8.093, 0.982]], "Nb": [[6.016, 3.823, 5.839], [10.482, 3.847, 2.961], [2.487, 6.729, 5.668], [8.458, 7.504, 10.172], [2.938, 4.801, 10.476], [4.528, 5.165, 2.909], [9.579, 0.75, 10.253], [5.475, 6.917, 8.003]], "O": [[3.918, 6.465, 7.048], [7.413, 3.059, 7.185], [6.176, 5.182, 7.471], [2.29, 4.636, 5.611], [9.854, 1.954, 3.786], [6.911, 5.14, 4.905], [2.099, 9.897, 4.552], [10.072, 4.574, 8.93], [4.193, 1.512, 3.122], [0.296, 0.161, 6.2], [5.257, 2.261, 0.854], [4.438, 3.305, 6.957], [0.754, 10.051, 10.284], [0.064, 8.215, 2.055], [10.265, 10.002, 3.884], [6.614, 8.228, 4.847], [5.314, 7.033, 2.833], [3.147, 0.004, 8.203], [7.386, 0.092, 6.492], [2.547, 8.62, 1.472], [7.255, 6.369, 9.242], [3.622, 3.938, 1.779], [1.795, 3.326, 0.345], [9.877, 0.327, 1.55], [0.797, 1.522, 8.768], [8.925, 1.182, 8.316], [5.762, 1.308, 8.625], [3.121, 1.062, 0.076], [8.887, 5.409, 6.76], [9.904, 2.515, 0.027], [6.336, 4.859, 2.002], [9.934, 7.382, 9.079], [8.33, 6.877, 3.403], [2.586, 1.517, 5.833], [3.851, 8.087, 5.088], [4.688, 7.23, 9.641], [1.772, 0.602, 2.27], [5.052, 9.14, 7.478], [0.294, 2.98, 6.548], [1.664, 2.848, 3.166], [4.41, 4.163, 9.589], [6.257, 2.212, 5.03], [1.845, 8.425, 6.595], [7.109, 1.201, 2.779], [10.187, 4.781, 4.492], [5.236, 9.714, 10.395], [0.767, 5.261, 1.986], [4.625, 4.132, 4.385], [0.885, 6.042, 6.919], [3.046, 6.112, 3.768], [5.229, 9.531, 2.445], [3.459, 6.244, 1.244], [7.064, 3.521, 9.93], [8.356, 9.437, 10.298], [1.824, 6.081, 9.724], [8.7, 6.306, 0.954], [7.72, 1.168, 0.339], [5.108, 10.223, 5.023], [7.047, 7.741, 7.135], [9.489, 8.128, 5.273], [2.057, 3.75, 8.453], [8.814, 3.704, 2.154], [1.168, 7.468, 4.372], [6.713, 7.846, 0.973], [8.098, 9.496, 2.764]], "Ta": [[3.08, 1.988, 1.745], [2.614, 3.228, 6.724]]}}, "structure_relaxed_by_dft": {"cubic_cell_side_angstrom": 10.538, "positions_angstrom": {"Al": [[0.641, 3.225, 9.496], [0.934, 9.73, 1.512], [7.211, 6.461, 2.105], [7.3, 1.344, 7.607], [0.516, 9.057, 5.357], [5.443, 2.727, 9.696], [5.155, 8.527, 3.95], [6.422, 9.26, 6.268], [4.806, 10.314, 8.822], [0.479, 6.115, 8.628], [10.451, 4.707, 6.21], [5.656, 0.984, 3.926], [8.968, 0.539, 3.124], [10.353, 1.406, 7.238], [9.335, 8.385, 3.392], [2.001, 0.418, 9.421]], "Hf": [[3.263, 9.881, 6.116], [1.16, 1.092, 4.244], [1.65, 6.979, 2.425], [8.001, 6.788, 5.465], [6.867, 10.014, 1.226], [7.975, 4.619, 8.446], [7.138, 2.934, 1.39], [4.502, 8.089, 0.981]], "Nb": [[6.028, 3.821, 5.828], [10.48, 3.845, 2.949], [2.481, 6.726, 5.666], [8.434, 7.493, 10.186], [2.944, 4.81, 10.456], [4.508, 5.168, 2.918], [9.548, 0.743, 10.254], [5.479, 6.92, 7.999]], "O": [[3.925, 6.461, 7.026], [7.41, 3.062, 7.195], [6.192, 5.193, 7.432], [2.274, 4.635, 5.609], [9.86, 1.957, 3.788], [6.962, 5.101, 4.879], [2.102, 9.888, 4.531], [10.074, 4.563, 8.94], [4.191, 1.521, 3.138], [0.318, 0.163, 6.191], [5.242, 2.235, 0.853], [4.441, 3.307, 6.964], [0.741, 10.063, 10.266], [0.043, 8.217, 2.041], [10.264, 9.999, 3.876], [6.585, 8.184, 4.871], [5.31, 7.024, 2.838], [3.143, 10.512, 8.187], [7.387, 0.085, 6.492], [2.533, 8.619, 1.467], [7.222, 6.358, 9.25], [3.626, 3.939, 1.77], [1.809, 3.331, 0.344], [9.867, 0.322, 1.558], [0.831, 1.542, 8.722], [8.93, 1.176, 8.307], [5.761, 1.297, 8.619], [3.127, 1.071, 0.03], [8.895, 5.401, 6.769], [9.941, 2.494, 0.04], [6.315, 4.851, 2.008], [9.911, 7.368, 9.091], [8.317, 6.884, 3.408], [2.6, 1.516, 5.823], [3.836, 8.083, 5.078], [4.685, 7.217, 9.639], [1.786, 0.6, 2.248], [5.06, 9.112, 7.486], [0.295, 2.987, 6.547], [1.666, 2.853, 3.144], [4.436, 4.176, 9.594], [6.256, 2.193, 5.04], [1.84, 8.424, 6.589], [7.104, 1.218, 2.776], [10.196, 4.783, 4.482], [5.228, 9.707, 10.395], [0.767, 5.26, 1.971], [4.624, 4.156, 4.414], [0.884, 6.053, 6.924], [3.021, 6.111, 3.763], [5.219, 9.526, 2.454], [3.46, 6.244, 1.25], [7.061, 3.514, 9.93], [8.334, 9.428, 10.305], [1.821, 6.11, 9.736], [8.666, 6.269, 0.958], [7.712, 1.174, 0.333], [5.113, 10.205, 5.027], [7.078, 7.745, 7.159], [9.475, 8.131, 5.277], [2.076, 3.791, 8.464], [8.808, 3.695, 2.138], [1.149, 7.468, 4.365], [6.705, 7.845, 0.985], [8.077, 9.502, 2.777]], "Ta": [[3.107, 1.982, 1.72], [2.613, 3.228, 6.729]]}}, "run_times": ["melt and quench on the learned potential PET-MAD-S 1.6 (with VASP's single points, to correct its pressure), 6 runs (97 to 99 atoms): 6,715 to 9,174 s each on 4 vCPUs (AMD EPYC).", "r²SCAN+rVV10 relaxation in VASP, 6 runs (97 to 99 atoms): 270 to 745 s each on 16 vCPUs (AMD EPYC, Intel Xeon).", "r²SCAN response to a field in VASP, 4 runs (97 to 99 atoms): 924 to 2,026 s each on 16 vCPUs (AMD EPYC, Intel Xeon).", "r²SCAN+rVV10 force constants in VASP, 4 runs (97 to 99 atoms): 606 to 1,348 s each on 16 vCPUs (AMD EPYC).", "r²SCAN+rVV10 elastic constants in VASP, 6 runs (97 to 99 atoms): 641 to 1,576 s each on 16 vCPUs (AMD EPYC, Intel Xeon).", "HSE06 levels in VASP, 4 runs (97 to 99 atoms): 162 to 255 s each on 16 vCPUs (AMD EPYC).", "r²SCAN optical spectrum in VASP, 4 runs (97 to 99 atoms): 531 to 1,367 s each on 16 vCPUs (AMD EPYC, Intel Xeon)."]}